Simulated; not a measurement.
{"material": "amorphous SiO₂/largely crystalline HfO₂ with an oxide layer of 50% Ga and 50% Ta", "family": "dipole layers between amorphous silica and largely crystalline hafnia", "design": {"dopant": "Ta", "codopant": "Ga", "share": 50}, "added_cations_1e14_per_cm2": {"Ga": 3.63, "Ta": 3.63}, "method": "Learned potentials made this structure. NEP89 quenched the two films, and PET-MAD relaxed them, and then, with every mass set to 25 u, melted the middle of the stack at 5000 K, held it at 3200 K for 4.5 ps, cooled it to 1400 K in 9 ps and then to 100 K, and relaxed it. r²SCAN at 500 eV (PAW, Γ point, dipole correction) then relaxed it for up to 12 steps, towards 0.12 eV/Å. Atoms tagged 0 stayed where the potentials put them, and those tagged 2 moved as one body. The undoped stacks' and crystalline oxides' values were calculated beforehand in the DFT code, with the same PAW files. A threshold shift is the vacuum step of a blank, which is the same stack with a layer of HfO₂, less this stack's.", "check_against_measurements": "This method missed its check: for six elements, differences between mean shifts were 0.32 V off, where 0.25 was allowed and predicting no change gives 0.44. That supports a large change's direction, and not its size. The other quantities are unchecked. No measured shift was compared for Ga.", "limits": "There is no silicon channel, gate metal or fixed charge, and the layer was put at the interface by hand. The potentials have no explicit long-range electrostatics. PET-MAD's energies favour large dipoles more than r²SCAN's do, so it probably exaggerates differences between layers. The slab's free faces can set its gap. The melt's height is fixed by an assumed volume for each oxide, which the added thickness mostly repeats.", "note": "This is one small glass. Its step scatters from glass to glass by 0.6 to 1.2 V, depending on the layer, so only the mean of many is a prediction. A state's shares are as the DFT code divides it among the atoms, and another division would give other shares.", "zero_of_the_shifts": "The blank only adds HfO₂ to HfO₂, which should shift nothing, yet its vacuum step lies 0.26 ± 0.05 V from that of the stack with no layer, for an unknown cause. So the zero of these shifts is unsure by about that much, and those from the blank were mostly more negative than the measured ones.", "threshold_shift_of_all_cells_V": {"mean": 0.022, "standard_error": 0.058, "cells": 127, "mean_from_the_stack_with_no_layer": 0.29}, "r2SCAN": {"vacuum_step_hafnia_less_silica_eV": -1.106, "slab_gap_eV": 3.868, "highest_filled_state_shares": {"O": 0.95, "Si": 0.0, "Hf": 0.05, "Ga": 0.0, "Ta": 0.0}, "lowest_empty_state_shares": {"O": 0.32, "Si": 0.01, "Hf": 0.04, "Ga": 0.01, "Ta": 0.61}, "threshold_shift_V": -0.311, "largest_force_left_eV_per_angstrom": 0.116, "dopants": {"Ga": {"effective_coordination_number": 3.81, "oxygen_bond_angstrom": 1.835, "share_of_its_oxygens_on_Si": 0.69, "share_of_its_oxygens_on_Hf": 0.25}, "Ta": {"effective_coordination_number": 5.18, "oxygen_bond_angstrom": 1.95, "share_of_its_oxygens_on_Si": 0.26, "share_of_its_oxygens_on_Hf": 0.74}}, "Si_O_Si_bridges": 40, "oxygens_on_one_Si": 16, "O_O_bonds": 0}, "structure_from_the_learned_potentials": {"cell_angstrom": [10.5, 10.5, 29.0], "elements": "O O O O O O Si O O O O O Si Si O O Si O O Si O O Si Si O O O Si O Si Si O O O O O Si O O O Si O O Si Si Si O Si Si Si Si Si O O Si Si O O O O O Si O O Si O O O O O O O Hf O Hf Hf O Hf Hf Hf O Hf O O O O O O O Hf Hf O Hf Hf O O O O Hf O O O Hf O O O O Hf O O O O O Hf O O O Hf Hf Hf O Hf O O O Hf Hf O O O O O O O O O O Hf Hf O O O Hf O Ga O Ta O O O O Ga O O O Ta Ta O Ga O O O O O O Ta Ga O", "tags": "110111010000111101000011111101010110011010100010111110011111100110000001211121212222122121212111212211212112111221112111122221221122122221211122111111111111111111111111", "positions_angstrom": [[0.464, 2.22, 14.039], [5.335, 8.839, 15.976], [5.738, 10.232, 6.214], [6.471, 4.984, 13.805], [5.129, 2.838, 12.352], [4.088, 0.844, 10.865], [6.43, 6.566, 7.443], [9.374, 4.55, 9.91], [1.25, 0.537, 7.327], [0.655, 1.933, 5.207], [3.642, 8.702, 6.653], [6.142, 5.999, 8.964], [9.712, 9.425, 13.821], [5.124, 6.791, 9.959], [10.074, 1.272, 8.971], [4.866, 7.366, 13.128], [0.728, 7.141, 7.844], [4.503, 2.895, 9.389], [9.621, 7.134, 5.297], [8.644, 1.46, 8.182], [10.139, 5.967, 7.601], [3.02, 0.403, 5.534], [6.552, 3.565, 13.012], [10.404, 1.542, 12.664], [8.35, 4.3, 19.635], [7.394, 10.404, 15.292], [9.023, 7.055, 10.568], [3.335, 7.927, 13.008], [0.461, 9.756, 5.102], [9.284, 8.507, 11.213], [0.999, 1.764, 8.364], [7.459, 3.687, 11.67], [2.16, 6.698, 7.191], [0.812, 6.776, 9.452], [9.365, 0.416, 13.26], [4.944, 6.432, 6.728], [1.363, 0.512, 5.711], [7.952, 2.418, 9.355], [8.94, 8.396, 12.828], [7.773, 0.113, 7.956], [3.777, 1.449, 9.361], [8.379, 9.39, 5.785], [0.917, 6.661, 15.97], [7.14, 9.61, 6.842], [4.124, 10.233, 6.592], [3.674, 7.267, 7.363], [6.156, 0.293, 12.279], [10.28, 2.947, 6.192], [10.169, 5.929, 10.317], [0.482, 5.347, 15.116], [1.358, 9.688, 12.102], [8.628, 3.269, 10.601], [0.36, 5.523, 11.707], [0.056, 8.493, 7.248], [9.87, 8.713, 5.795], [4.784, 1.14, 12.322], [1.182, 0.788, 11.974], [2.899, 9.183, 12.071], [6.972, 2.552, 14.203], [2.464, 6.73, 12.461], [2.555, 4.06, 11.692], [9.252, 5.818, 6.245], [8.962, 2.128, 6.73], [4.681, 5.645, 10.977], [1.782, 5.261, 12.409], [9.746, 4.379, 5.601], [3.961, 7.389, 8.958], [6.796, 8.162, 7.506], [7.65, 5.815, 6.65], [4.055, 0.388, 8.085], [0.745, 3.134, 7.507], [3.976, 0.741, 13.689], [5.187, 6.693, 22.368], [0.103, 7.065, 18.401], [5.162, 0.516, 18.444], [7.121, 1.713, 15.964], [5.186, 2.809, 23.841], [7.034, 8.353, 19.747], [3.436, 4.105, 23.471], [3.67, 10.406, 15.472], [1.687, 2.809, 23.844], [6.938, 9.356, 23.469], [10.437, 0.326, 22.083], [6.936, 2.855, 21.887], [3.391, 1.687, 18.406], [5.189, 8.061, 23.839], [5.186, 0.001, 23.893], [6.848, 9.628, 17.911], [3.435, 2.854, 21.886], [1.654, 5.666, 18.748], [3.437, 9.355, 23.469], [8.761, 1.828, 20.24], [6.934, 4.105, 23.471], [10.41, 3.025, 19.738], [5.21, 9.473, 19.821], [1.58, 1.617, 20.174], [3.437, 0.327, 22.079], [9.455, 9.063, 15.372], [8.685, 6.691, 22.369], [10.44, 8.105, 21.883], [0.488, 9.57, 17.805], [6.744, 6.811, 18.39], [10.437, 9.353, 23.47], [5.215, 1.669, 20.205], [3.438, 5.578, 22.082], [1.691, 4.178, 20.158], [10.434, 4.602, 18.424], [1.686, 6.691, 22.367], [1.746, 9.594, 19.942], [9.132, 1.886, 16.124], [0.34, 8.984, 11.058], [8.687, 8.06, 23.84], [8.686, 0.002, 23.898], [7.021, 2.882, 19.79], [5.1, 0.962, 16.318], [3.273, 4.518, 18.231], [10.438, 2.853, 21.889], [8.72, 5.821, 18.34], [10.377, 8.495, 19.826], [3.477, 3.162, 19.763], [0.514, 1.91, 17.997], [5.188, 1.442, 22.369], [3.438, 8.104, 21.884], [1.686, 5.251, 23.894], [5.186, 5.251, 23.896], [4.942, 5.825, 18.401], [1.687, 1.441, 22.371], [8.688, 2.81, 23.844], [8.697, 9.463, 19.839], [5.352, 4.18, 19.575], [8.683, 5.251, 23.897], [6.935, 5.577, 22.081], [1.754, 6.981, 20.305], [6.94, 8.106, 21.884], [1.686, 8.059, 23.838], [6.939, 0.329, 22.081], [1.688, 0.0, 23.896], [3.461, 8.354, 19.775], [10.436, 4.105, 23.473], [3.299, 7.055, 18.266], [5.004, 6.923, 20.226], [8.701, 6.965, 20.198], [8.689, 1.442, 22.372], [10.434, 5.577, 22.083], [6.614, 9.504, 11.159], [6.717, 1.936, 18.007], [7.419, 8.84, 16.29], [3.3, 8.391, 14.629], [0.829, 9.261, 13.605], [0.721, 4.0, 16.086], [8.288, 9.596, 10.585], [4.146, 3.949, 10.842], [1.937, 0.82, 16.131], [4.797, 5.915, 16.251], [8.696, 7.707, 17.17], [1.786, 0.426, 18.478], [5.105, 7.229, 15.026], [2.186, 1.792, 9.406], [7.779, 5.406, 15.083], [7.042, 7.238, 15.105], [3.399, 9.823, 17.894], [5.701, 8.096, 10.691], [9.694, 2.478, 11.574], [9.492, 5.441, 14.535], [7.818, 4.823, 16.798], [0.437, 2.179, 15.954], [0.01, 8.096, 16.705], [1.545, 4.961, 13.972]]}, "structure_after_r2SCAN": {"cell_angstrom": [10.5, 10.5, 29.0], "elements": "O O O O O O Si O O O O O Si Si O O Si O O Si O O Si Si O O O Si O Si Si O O O O O Si O O O Si O O Si Si Si O Si Si Si Si Si O O Si Si O O O O O Si O O Si O O O O O O O Hf O Hf Hf O Hf Hf Hf O Hf O O O O O O O Hf Hf O Hf Hf O O O O Hf O O O Hf O O O O Hf O O O O O Hf O O O Hf Hf Hf O Hf O O O Hf Hf O O O O O O O O O O Hf Hf O O O Hf O Ga O Ta O O O O Ga O O O Ta Ta O Ga O O O O O O Ta Ga O", "tags": "110111010000111101000011111101010110011010100010111110011111100110000001211121212222122121212111212211212112111221112111122221221122122221211122111111111111111111111111", "positions_angstrom": [[0.422, 2.324, 13.85], [5.262, 8.867, 15.748], [5.738, 10.232, 6.214], [6.356, 5.087, 13.635], [5.024, 2.895, 12.247], [4.113, 0.856, 10.783], [6.43, 6.566, 7.443], [9.257, 4.628, 9.784], [1.25, 0.537, 7.327], [0.655, 1.933, 5.207], [3.642, 8.702, 6.653], [6.142, 5.999, 8.964], [9.64, 9.511, 13.634], [5.132, 6.802, 9.953], [10.07, 1.28, 8.969], [4.713, 7.39, 12.914], [0.728, 7.141, 7.844], [4.476, 2.936, 9.302], [9.621, 7.134, 5.297], [8.644, 1.46, 8.182], [10.139, 5.967, 7.601], [3.02, 0.403, 5.534], [6.436, 3.656, 12.864], [10.345, 1.632, 12.5], [8.227, 4.412, 19.421], [7.313, 10.479, 15.066], [8.952, 7.151, 10.381], [3.199, 7.989, 12.826], [0.461, 9.756, 5.102], [9.214, 8.6, 11.031], [0.999, 1.764, 8.364], [7.347, 3.764, 11.532], [2.16, 6.698, 7.191], [0.799, 6.79, 9.445], [9.306, 0.502, 13.079], [4.944, 6.432, 6.728], [1.363, 0.512, 5.711], [7.903, 2.443, 9.281], [8.877, 8.473, 12.646], [7.773, 0.113, 7.956], [3.779, 1.478, 9.308], [8.379, 9.39, 5.785], [0.818, 6.736, 15.788], [7.14, 9.61, 6.842], [4.124, 10.233, 6.592], [3.674, 7.267, 7.363], [6.132, 0.361, 12.24], [10.28, 2.947, 6.192], [10.07, 5.981, 10.225], [0.416, 5.416, 14.931], [1.286, 9.778, 11.918], [8.537, 3.352, 10.495], [0.188, 5.548, 11.641], [0.056, 8.493, 7.248], [9.87, 8.713, 5.795], [4.743, 1.187, 12.254], [1.114, 0.876, 11.801], [2.82, 9.261, 11.886], [6.88, 2.654, 14.045], [2.296, 6.835, 12.232], [2.433, 4.165, 11.481], [9.252, 5.818, 6.245], [8.962, 2.128, 6.73], [4.691, 5.644, 10.959], [1.666, 5.342, 12.244], [9.746, 4.379, 5.601], [3.961, 7.389, 8.958], [6.796, 8.162, 7.506], [7.65, 5.815, 6.65], [4.055, 0.388, 8.085], [0.745, 3.134, 7.507], [3.894, 0.766, 13.57], [5.083, 6.795, 22.131], [0.004, 7.156, 18.188], [5.076, 0.608, 18.228], [7.034, 1.765, 15.771], [5.082, 2.911, 23.604], [6.94, 8.454, 19.512], [3.332, 4.207, 23.234], [3.573, 10.406, 15.355], [1.583, 2.912, 23.607], [6.834, 9.458, 23.232], [10.333, 0.428, 21.846], [6.832, 2.958, 21.65], [3.298, 1.767, 18.183], [5.085, 8.164, 23.602], [5.082, 0.104, 23.656], [6.754, 9.72, 17.687], [3.331, 2.957, 21.649], [1.552, 5.749, 18.51], [3.333, 9.458, 23.232], [8.659, 1.932, 20.008], [6.83, 4.208, 23.234], [10.303, 3.118, 19.51], [5.101, 9.558, 19.585], [1.482, 1.712, 19.941], [3.333, 0.43, 21.842], [9.366, 9.142, 15.176], [8.581, 6.794, 22.132], [10.336, 8.208, 21.646], [0.386, 9.663, 17.584], [6.628, 6.915, 18.159], [10.333, 9.455, 23.233], [5.116, 1.768, 19.977], [3.334, 5.68, 21.845], [1.59, 4.271, 19.919], [10.32, 4.691, 18.207], [1.582, 6.794, 22.13], [1.668, 9.692, 19.709], [9.047, 1.962, 15.896], [0.266, 9.079, 10.871], [8.583, 8.163, 23.603], [8.582, 0.104, 23.661], [6.92, 2.983, 19.564], [5.02, 0.999, 16.12], [3.169, 4.599, 18.001], [10.334, 2.955, 21.652], [8.619, 5.911, 18.12], [10.277, 8.598, 19.596], [3.377, 3.253, 19.528], [0.407, 1.998, 17.79], [5.084, 1.544, 22.132], [3.334, 8.207, 21.647], [1.582, 5.353, 23.657], [5.082, 5.354, 23.659], [4.84, 5.907, 18.16], [1.583, 1.544, 22.134], [8.584, 2.913, 23.607], [8.598, 9.563, 19.608], [5.252, 4.268, 19.327], [8.579, 5.353, 23.66], [6.831, 5.68, 21.844], [1.656, 7.074, 20.065], [6.836, 8.208, 21.646], [1.582, 8.162, 23.601], [6.835, 0.432, 21.844], [1.584, 0.103, 23.66], [3.358, 8.429, 19.538], [10.332, 4.208, 23.236], [3.198, 7.141, 18.02], [4.886, 7.001, 19.988], [8.598, 7.075, 19.96], [8.585, 1.545, 22.135], [10.33, 5.68, 21.846], [6.565, 9.579, 11.102], [6.628, 2.016, 17.795], [7.319, 8.917, 16.073], [3.199, 8.425, 14.449], [0.756, 9.347, 13.42], [0.651, 4.085, 15.908], [8.209, 9.7, 10.446], [4.064, 3.99, 10.732], [1.836, 0.898, 15.959], [4.711, 5.946, 16.02], [8.597, 7.796, 16.967], [1.688, 0.524, 18.244], [5.04, 7.245, 14.79], [2.19, 1.807, 9.391], [7.715, 5.488, 14.87], [6.978, 7.313, 14.875], [3.309, 9.903, 17.623], [5.733, 8.121, 10.641], [9.619, 2.595, 11.454], [9.432, 5.488, 14.332], [7.725, 4.927, 16.586], [0.351, 2.265, 15.758], [-0.094, 8.179, 16.502], [1.528, 5.057, 13.822]]}, "run_times": ["melt and quench of 2 cells with the learned potential PET-MAD, 64 runs (168 atoms): 1,980 to 5,431 s each on 4 vCPUs (AMD EPYC, Intel Xeon).", "r²SCAN relaxation, 128 runs (168 atoms): 87 to 1,129 s each on 16 vCPUs (AMD EPYC, Intel Xeon).", "HSE06 single point, 4 runs (168 atoms): 411 to 964 s each on 16 vCPUs (AMD EPYC, Intel Xeon)."]}